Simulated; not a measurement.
{"formula": "YIr3Zn2", "space_group": "P6/mmm", "property": "Mössbauer parameters", "of": {"nucleus": "193Ir"}, "method": {"name": "r²SCAN", "program": "dft", "known_error": "These runs use's own PAW data, which differ from the ground state's."}, "notes": ["Spin–orbit coupling is left out, which can move the gradients at and beside Ir. In our tests it moved some heavy elements' by next to nothing, and Bi's in Bi₂Se₃ by over half.", "The line was fitted to shifts from −2.26 to +0.26 mm/s, so one outside that range may be further off."], "values": {"sites": {"Ir": {"isomer_shift_mm_per_s": 0.3, "quadrupole_splitting_mm_per_s": -4.11, "Vzz_1e21_V_per_m2": -25.8, "asymmetry": 0.45, "Vzz_axis": "at right angles to c"}}}, "structure": {"cell": {"a": 5.391, "c": 3.999}, "sites": [["Y", "1a", 0, 0, 0], ["Ir", "3g", 0.5, 0, 0.5], ["Zn", "2c", "1/3", "2/3", 0]], "relaxed_in": "r²SCAN", "starting_structure": "a calculated one from the Alexandria database"}, "ground_state": {"method": "r²SCAN", "program": "dft", "energy_above_hull_meV_per_atom": 126, "magnetic_order": "none"}, "notes_on_the_results": {"notes": ["The parameters are for atoms at rest. Velocities are for the γ ray of 73 keV. The splitting has the sign of eQVzz, for the ground level's tabulated quadrupole moment Q of +751 mb (Stone, IAEA, INDC(NDS)-0833, 2021).", "By Löwdin's projections in the DFT code, Ir's d orbitals hold 8.25 electrons, and dxy + dx²−y² − (dxz + dyz)/2 − dz² is +0.30, with z along the axis of Vzz. These counts move charge from anions to cations, so they compare only between sites with like neighbours, and to about 0.03 electron. A positive imbalance makes Vzz more positive, but uneven p orbitals, which aren't counted, often outweigh it.", "The isomer shift is against Ir metal, from the density at the nucleus by a straight line that is fitted to the measured shifts of 7 sites. So few sites make the known error itself unsure, and five of them are complex ions, which we calculated in salts of our own choice."]}, "run_times": {"this_property": ["r²SCAN single point with electric field gradients (6 atoms, 4,725 k-points): 35 s on 4 vCPUs (Intel Xeon).", "r²SCAN single point with electric field gradients on a coarser k-mesh as a check (6 atoms, 2,304 k-points): 22 s on 4 vCPUs (Intel Xeon).", "r²SCAN single point (6 atoms, 1,053 k-points): 21 s on 4 vCPUs (Intel Xeon).", "Together these used 5.2 vCPU-minutes."]}}